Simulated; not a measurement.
{"formula": "CsAgIrF6", "space_group": "C2", "property": "orbital make-up of the electronic states", "method": {"name": "r²SCAN, with Löwdin's projections of the states", "program": "our DFT code", "known_error": "In our tests on 61 crystals, our DFT code and VASP agreed within 0.05 eV on a centre and 1 point on a share nine times in ten, but another choice of orbitals often changes a share by 10 to 60% of itself, and typically moves a centre by 0.1 eV, or by 0.3 for an early metal's d and 0.7 for a metal's p."}, "notes": ["Our DFT code projects the states on free atoms' orbitals, made orthogonal by Löwdin's method, and our own script averages over energy, so counts and shares are approximate.", "A shell's centre is the mean energy of the middle 80% of its filled states, over all its element's atoms, and its marks are the means around their 10% and 90% points. Its count includes its share of the bonds, so a formally empty shell has one too.", "What a shell has below the lowest energy that is counted, as in the 2s bands of N, O and F, is left out, so its count can be short.", "Energies are from the valence-band top, and states are counted down to −12 eV, or −17 for Cs 5p. A shell may have gaps between its marks, so its centre is a mean and needn't be a level. Weight in a distant band can pull a mark far out, and the centre too.", "The shares of the highest filled and the lowest empty state are means over any states that are degenerate with them. Those within 0.3 eV can differ, since a flatter band nearby can outweigh that state.", "The rest of the states lies in shells that aren't named, such as most elements' outer s, or in no orbital, as between the atoms. Most metals' empty p shells aren't projected on, so their neighbours' counts and shares take in part of that weight.", "The empty d shell of Cs isn't projected on, so the other atoms' shares take in part of that weight.", "These states are calculated without spin–orbit coupling, which would split Cs 5p and Ir 5d.", "The remaining notes are on the crystal's structure and ground state.", "With spin–orbit coupling a gap in r²SCAN is usually too narrow, so it needn't be nearer the real one than the gap without.", "The magnetic orders were compared without spin–orbit coupling, which is strong on Ir, and can change which is lowest.", "r²SCAN can choose the wrong magnetic order, or give one to a crystal that really has none."], "caution": "The crystal's structure or ground state is in some doubt; see the notes after the results.", "values": {"filled_shells": {"Cs 5p": {"electrons_per_atom": 6.0, "centre_eV": -6.83, "lower_mark_eV": -7.4, "upper_mark_eV": -5.5}, "Ag 4d": {"electrons_per_atom": 9.9, "centre_eV": -1.29, "lower_mark_eV": -2.7, "upper_mark_eV": -0.8}, "Ir 5d": {"electrons_per_atom": 6.4, "centre_eV": -3.22, "lower_mark_eV": -7.1, "upper_mark_eV": -0.1}, "F 2p": {"electrons_per_atom": 5.6, "centre_eV": -4.63, "lower_mark_eV": -6.7, "upper_mark_eV": -2.7}}, "shares_within_0.3_eV_of_the_valence_band_top_percent": {"Ir 5d": 60, "F 2p": 31, "Ag 4d": 7, "the rest": 2}, "shares_within_0.3_eV_of_the_conduction_band_bottom_percent": {"Ir 5d": 70, "F 2p": 26, "Ag 4d": 1, "the rest": 2}, "shares_of_the_highest_filled_state_percent": {"Ir 5d": 58, "F 2p": 32, "Ag 4d": 8, "the rest": 1}, "shares_of_the_lowest_empty_state_percent": {"Ir 5d": 70, "F 2p": 26, "Ag 4d": 2, "the rest": 2}, "other_spins_edge_below_the_valence_band_top_eV": 0.22, "other_spins_edge_above_the_conduction_band_bottom_eV": 2.58, "top_and_bottom_have_opposite_spins": false}, "structure": {"cell": {"a": 6.24, "b": 10.065, "c": 6.066, "beta": 91.22}, "sites": [["Cs", "2a", 0, 0, 0], ["Ag", "2b", 0, 0.6871, 0.5], ["Ir", "2b", 0, 0.3371, 0.5], ["F", "4c", 0.1365, 0.4765, 0.6705], ["F", "4c", 0.1464, 0.2037, 0.6745], ["F", "4c", 0.2461, 0.8328, 0.6916]], "relaxed_in": "r²SCAN", "starting_structure": "a calculated one from the Alexandria database"}, "ground_state": {"method": "r²SCAN", "program": "our DFT code", "energy_above_hull_meV_per_atom": 26, "magnetic_order": "ferromagnetic", "kind_of_order_is_decided_in_this_method": false}, "notes_on_the_results": {"notes": ["The highest energy at which Cs 5p holds most of the states is −6.95 eV, with no empty range between that and the next filled states.", "The remaining notes are on the crystal's structure and ground state.", "The crystal's relaxation began in space group P312 with 9 atoms in the primitive cell, and didn't keep that symmetry.", "The magnetic order is undecided, since the lowest states are too close to rank with confidence.", "Without a U, the gap in r²SCAN of a compound with moments on an open d shell can be several times too narrow."]}, "run_times": {"this_property": ["Our DFT code, r²SCAN single point with density of states (9 atoms, 180 k-points, 1,089-point k-mesh for the density of states, spin-polarised): 1.9 min on 16 vCPUs (Intel Xeon)."]}}